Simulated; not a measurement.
{"formula": "Sc4AlSnN2", "space_group": "P-6m2", "property": "Bader charges", "method": {"name": "r²SCAN, with Bader's analysis of the density", "program": "our DFT code", "known_error": "In our tests on over 100 crystals, our DFT code's and VASP's mean charges of an element differed by 0.01 e in the median, and by about 0.3 e at most, in perchlorates, where our DFT code's match a calculation with all the electrons."}, "notes": ["A Bader charge is not an oxidation state: in a salt it's usually smaller, and in an alloy it also counts how the atoms share the space.", "Our own script averages the atoms' charges, and gives any maximum of the density on a bond between two like atoms of a non-metal or metalloid to those atoms.", "Electrons between the atoms, as in an electride, count as an atom's unless the density has a maximum there.", "The values leave out spin–orbit coupling."], "values": {"mean_charges_e": {"Sc": 1.59, "Al": -1.21, "Sn": -1.11, "N": -2.01}, "mean_basin_volumes_Å3": {"Sc": 10.8, "Al": 29.1, "Sn": 30.3, "N": 14.8}}, "structure": {"cell": {"a": 3.252, "c": 14.447}, "sites": [["Sc", "2g", 0, 0, 0.331], ["Sc", "2h", "1/3", "2/3", 0.1643], ["Al", "1a", 0, 0, 0], ["Sn", "1d", "1/3", "2/3", 0.5], ["N", "2i", "2/3", "1/3", 0.2501]], "relaxed_in": "r²SCAN", "starting_structure": "a calculated one from the Open Quantum Materials Database"}, "ground_state": {"method": "r²SCAN", "program": "our DFT code", "energy_above_hull_meV_per_atom": 103, "magnetic_order": "none"}, "run_times": {"this_property": ["Our DFT code, r²SCAN single point with Bader charges (8 atoms, 900 k-points): 21 s on 4 vCPUs (AMD EPYC)."]}}